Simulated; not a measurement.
{"formula": "Fe2NiInN", "space_group": "P4/mmm", "property": "band gap", "method": {"name": "HSE06, without phonons or spin–orbit coupling", "program": "dft", "known_error": "In our tests HSE06 left no gap in two magnets that are measured to have one of about 1 eV or more."}, "notes": ["The calculation keeps the crystal's symmetry, so it could miss a gap that needs orbitals or charges to order, or atoms to pair.", "The remaining notes are on the crystal's structure and ground state.", "r²SCAN can give a metal moments that are too large, or that the real one lacks, and can choose the wrong order."], "structure": {"cell": {"a": 3.888, "c": 3.904}, "sites": [["Fe", "2e", 0, 0.5, 0.5], ["Ni", "1a", 0, 0, 0], ["In", "1c", 0.5, 0.5, 0], ["N", "1b", 0, 0, 0.5]], "relaxed_in": "r²SCAN", "starting_structure": "a calculated one from the Alexandria database"}, "values": {"band_gap_eV": 0.0}, "ground_state": {"method": "r²SCAN", "program": "dft", "energy_above_hull_meV_per_atom": 88, "band_gap_eV": 0.0, "magnetic_order": "antiferromagnetic"}, "run_times": {"this_property": ["HSE06 single point with band energies, 2 runs (5 atoms, 250 k-points, spin-polarised): 31 s (bands at 7 k-points) and 64 s (bands at 10 k-points) on 16 vCPUs (Intel Xeon).", "PBEsol+U single point, 2 runs (5 atoms, 54 k-points, spin-polarised): 5 to 6 s each on 4 vCPUs.", "PBEsol+U search for the lowest filling of the orbitals (5 atoms, 54 k-points, spin-polarised, light settings): 25 s on 4 vCPUs (AMD EPYC).", "Together these used 28 vCPU-minutes."]}}